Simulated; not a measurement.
{"formula": "Ca2SnSe3", "space_group": "Immm", "property": "refractive index and optical absorption", "method": {"name": "r²SCAN+rVV10 by independent particles, moved to HSE06's gap, without excitons, local fields, phonons or spin–orbit coupling", "program": "dft", "known_error": "In our tests on 54 crystals with direct gaps over 1.2 eV, it missed the refractive index measured below the gap by 3% on average, while Abbe numbers were about a quarter too high, and absorption near the edge was often only half the measured."}, "notes": ["The onsets share the error of HSE06's gap. In our tests on 150 semiconductors to which it gave 1 to 4 eV, HSE06 missed the measured gap by 0.3 eV on average, and was up to about 1 eV too narrow in ionic ones.", "Coordinates of k are in the reciprocal axes of the conventional cell.", "The remaining notes are on the crystal's structure and ground state.", "The gap in r²SCAN+rVV10 is typically 20 to 30% too narrow, by our tests."], "caution": "Some of these results are doubtful; see the notes after them.", "values": {"refractive_index_at_long_wavelengths": 2.98, "electronic_permittivity": 8.98, "refractive_index_at_589_nm": 3.2, "refractive_index_at_589_nm_by_polarisation": {"along a": 3.0, "along b": 3.58, "along c": 3.02}, "birefringence_at_long_wavelengths": 0.708, "birefringence_at_589_nm": 0.573, "abbe_number": null, "onset_of_direct_absorption_at_1_per_μm_eV": 1.76, "onset_above_band_gap_eV": 0.08, "onset_of_direct_absorption_at_10_per_μm_eV": 1.9, "direct_absorption_at_589_nm_per_μm": 38, "efficiency_of_an_ideal_solar_cell_0.5_μm_thick_by_direct_absorption_percent": 26.1}, "structure": {"cell": {"a": 4.2, "b": 5.942, "c": 12.692}, "sites": [["Ca", "4i", 0, 0, 0.3346], ["Sn", "2a", 0, 0, 0], ["Se", "2d", 0.5, 0, 0.5], ["Se", "4j", 0.5, 0, 0.1707]], "relaxed_in": "r²SCAN+rVV10", "starting_structure": "a calculated one from the Alexandria database"}, "ground_state": {"method": "r²SCAN+rVV10", "program": "dft", "energy_above_hull_meV_per_atom": 39, "magnetic_order": "none"}, "notes_on_the_results": {"notes": ["Every transition is moved up by 0.24 eV, which makes the least direct gap 1.75 eV, as in HSE06. The band gap in HSE06 is 1.68 eV, and without phonons nothing is absorbed between the two.", "The transition across r²SCAN+rVV10's least direct gap, at the zone-boundary point k = (0, 0.5, 0.5), is allowed: its Kane energy 2|p|²/m is 4.07 eV, as a mean over polarisations (0.00 along a, 11 along b and 0.81 along c).", "Some polarisation reaches 1 per μm at 1.75 eV, and at 1.95 eV all of them do, a spread of 0.20 eV. By axis, it is first reached at 1.95 eV along a, 1.75 eV along b and 1.94 eV along c.", "Up to 9 eV, the mean ε₂, smoothed, has peaks of 14 at 2.0 eV and 16 at 4.9 eV.", "Light of 589 nm lies above the direct gap, so the index there is the real part of a complex one, which we haven't tested and which can change fast with the wavelength. The mean index doesn't rise from 656 nm to 486, where it is 4.40 and 2.66, so it has no Abbe number.", "The mean indices, the absorption, its onsets and the efficiency are from n and k averaged over the three principal polarisations, whose permittivities are the eigenvalues of the complex tensor. The electronic permittivity is the mean of those eigenvalues in the static limit, and so needn't be the mean index squared. At 589 nm the three polarisations have indices of 3.00, 3.02 and 3.58, and coefficients 4πk/λ of 1.1, 1.4 and 111 per μm. Where the polarisations differ much, a real film or powder can be far from their mean, depending on its grains' size and orientation. Strong transitions at lower photon energies push at least one polarisation's ε₁ near or below zero there. Local fields and those transitions' lifetimes would move and weaken that resonance, so the values at this wavelength are only rough.", "Sunlight (AM1.5G) offers 23.1 mA/cm² above the band gap of 1.68 eV, of which a film 500 nm thick on a mirror, with no reflection at its front, absorbs 20.6 by direct transitions. With only the radiative loss of a perfect absorber with that gap, a film's efficiency would be 26.1%.", "Spin–orbit coupling, which is left out, narrows the least direct gap by 0.06 eV, and may move the onsets by as much."]}, "run_times": {"this_property": ["HSE06 single point with band energies (6 atoms, 135 k-points, bands at 6 k-points): 27 s on 16 vCPUs (AMD EPYC).", "r²SCAN+rVV10 single point with independent-particle optics, 2 runs (6 atoms, 120 k-points): 16 s (1 k-point for the optics, 22 empty bands) and 4.8 min (40 empty bands) on 4 vCPUs (AMD EPYC).", "Together these used 27 vCPU-minutes."]}}